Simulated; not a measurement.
{"material": "amorphous Sr₀.₇Si₀.₃O₀.₇₉N₀.₃₄ on GaN", "family": "amorphous insulators on GaN and silicon carbide", "design": {"channel": "GaN", "host": "Sr", "guest": "Si", "share": 0.3, "nitrogen": 0.3}, "what": "one cell of amorphous Sr₀.₇Si₀.₃O₀.₇₉N₀.₃₄", "formula": "Sr37N18O42Si16", "method": "Quenched from the melt with the learned potential PET-MAD, which also gave the vibrations, and relaxed with its cell in r²SCAN (our DFT code). The gap with vibrations is from one snapshot, so its difference from the gap at rest is noisy. A gap is at Γ. It passes over one filled level for every 20 anions, and up to as many empty ones that are spread over fewer than ten atoms. The optical permittivity is from r²SCAN in VASP.", "check_against_measurements": {"summary": "Barriers for holes were compared with 18 photoemission values from three groups, mostly of simple oxides on GaN. A change of insulator within one group's values was 0.63 eV off, against 1.03 eV for predicting no change, but among the metal oxides alone it was hardly better than predicting no change. Barriers for electrons failed the same check (1.6 eV off, no better than no change), and oxynitrides, the interface's own dipole and the other properties are unchecked.", "properties": {"barrier for holes": {"bar": "missed, with an error in a change of 0.63 eV, where 0.5 was allowed and predicting no change gives 1.03", "least_change_taken_as_resolved": "0.65 eV"}}, "failed": {"barrier for electrons": "an error in a change of 1.63 eV, against a bar of 0.50 and 1.60 for predicting no change"}}, "known_limit": "Against 12 measured cases on GaN and SiC, ten of this method's conduction edges were within about 0.8 eV, as often high as low. MgO's was about 3 eV too low, and that of an oxide of Al and Ti 1.5 eV too high. So a change in the barrier for electrons between insulators was no better than predicting none.", "caveats": ["By our own rule, a cell is partly crystallised if its cations' strongest Bragg peak is over half a perfect crystal's. Glassy ones have 0.15 to 0.4 of it, and some lie between.", "The hybrid's gaps of these glasses can miss those of real films by about 2 eV either way. Silica's is 9.9 eV against a measured 8.9 (Afanas'ev and Stesmans, 2000), and MgO's barriers on GaN are 2.3 eV for holes and 0.1 for electrons, against a measured 1.2 and 2.8 (Supardan and colleagues, 2019)."], "quench_ps": 13.8, "partly_crystallised": false, "gap_ev": {"r2scan": 1.982, "hse06": 2.71, "dielectric_dependent_pbe0": 3.7, "dielectric_dependent_pbe0_with_vibrations": 3.572}, "cations": {"Si": {"anions_around": 3.938, "median_bond_angstrom": 1.683}, "Sr": {"anions_around": 5.73, "median_bond_angstrom": 2.574}}, "largest_force_left_ev_angstrom": 0.054, "structure_from_learned_potential": {"lattice_angstrom": [[12.396, 0.0, 0.0], [0.0, 12.396, 0.0], [0.0, 0.0, 12.396]], "sites_fractional": [["Si", 0.5157, 0.2246, 0.6128], ["Sr", 0.1378, 0.78, 0.12], ["N", 0.6963, 0.9348, 0.575], ["O", 0.5267, 0.1493, 0.503], ["O", 0.4203, 0.5145, 0.1023], ["Si", 0.291, 0.8471, 0.8704], ["Si", 0.646, 0.8083, 0.5858], ["N", 0.2204, 0.1182, 0.5195], ["O", 0.1771, 0.7373, 0.3387], ["O", 0.9719, 0.474, 0.9375], ["N", 0.9913, 0.1937, 0.9018], ["Sr", 0.0941, 0.8382, 0.6776], ["Sr", 0.2043, 0.3025, 0.6307], ["O", 0.3342, 0.9732, 0.8966], ["O", 0.3064, 0.3258, 0.0432], ["N", 0.7966, 0.4578, 0.6409], ["Sr", 0.834, 0.9405, 0.7585], ["Sr", 0.514, 0.9675, 0.451], ["O", 0.1015, 0.4767, 0.6124], ["Si", 0.2439, 0.9927, 0.4655], ["O", 0.6324, 0.294, 0.5978], ["O", 0.7842, 0.0469, 0.3505], ["Si", 0.1827, 0.5468, 0.6922], ["Sr", 0.6047, 0.1195, 0.2361], ["Sr", 0.8664, 0.2136, 0.0606], ["Sr", 0.3769, 0.537, 0.9056], ["O", 0.8875, 0.4267, 0.1317], ["O", 0.2939, 0.9994, 0.3418], ["O", 0.5415, 0.7805, 0.5002], ["O", 0.7363, 0.7152, 0.5527], ["O", 0.3405, 0.9249, 0.5335], ["Sr", 0.3683, 0.805, 0.3085], ["Sr", 0.3952, 0.7493, 0.6338], ["O", 0.6818, 0.4837, 0.8954], ["N", 0.3925, 0.7542, 0.8968], ["N", 0.0035, 0.2421, 0.6721], ["Sr", 0.1298, 0.3493, 0.9347], ["Si", 0.8486, 0.1602, 0.3157], ["Sr", 0.0262, 0.095, 0.5344], ["Sr", 0.7453, 0.574, 0.0523], ["O", 0.1876, 0.1841, 0.7951], ["N", 0.8835, 0.7533, 0.7675], ["N", 0.6976, 0.0595, 0.8507], ["Sr", 0.5279, 0.3483, 0.0807], ["Si", 0.4257, 0.7529, 0.0308], ["O", 0.1693, 0.8238, 0.9152], ["O", 0.1138, 0.6508, 0.7274], ["Si", 0.6498, 0.0508, 0.9823], ["Sr", 0.3068, 0.0499, 0.6894], ["Sr", 0.2776, 0.4571, 0.2101], ["Sr", 0.1379, 0.0626, 0.2332], ["O", 0.7364, 0.0526, 0.0829], ["Si", 0.6684, 0.43, 0.6051], ["N", 0.9532, 0.1441, 0.2323], ["N", 0.6264, 0.5102, 0.1944], ["Sr", 0.7067, 0.6338, 0.7564], ["Sr", 0.9423, 0.3736, 0.5384], ["Si", 0.981, 0.5045, 0.0691], ["O", 0.2563, 0.1233, 0.0706], ["Sr", 0.3737, 0.2104, 0.8939], ["O", 0.212, 0.2591, 0.2288], ["O", 0.0386, 0.0304, 0.7407], ["O", 0.0995, 0.4552, 0.1106], ["Sr", 0.8668, 0.3519, 0.8064], ["Sr", 0.9176, 0.6309, 0.6139], ["N", 0.5601, 0.1594, 0.9688], ["N", 0.4268, 0.2106, 0.1962], ["O", 0.9727, 0.484, 0.3769], ["O", 0.5272, 0.9427, 0.261], ["N", 0.5145, 0.1533, 0.7337], ["O", 0.9986, 0.8478, 0.3046], ["N", 0.5743, 0.4722, 0.7009], ["O", 0.5876, 0.7803, 0.7034], ["O", 0.0137, 0.733, 0.4799], ["Sr", 0.4078, 0.0012, 0.099], ["Sr", 0.7534, 0.4164, 0.3123], ["N", 0.1251, 0.9196, 0.4745], ["Sr", 0.8946, 0.9515, 0.1749], ["Sr", 0.6419, 0.8378, 0.1593], ["Sr", 0.6311, 0.6445, 0.3863], ["O", 0.2824, 0.4228, 0.4049], ["O", 0.281, 0.8575, 0.7378], ["Sr", 0.9293, 0.6539, 0.283], ["Sr", 0.1292, 0.0273, 0.9456], ["O", 0.5804, 0.9387, 0.0007], ["O", 0.2866, 0.5845, 0.6158], ["O", 0.4883, 0.3828, 0.8862], ["O", 0.7632, 0.7558, 0.2864], ["O", 0.67, 0.2904, 0.8194], ["O", 0.0616, 0.9493, 0.0995], ["Sr", 0.1524, 0.5619, 0.4446], ["Si", 0.0851, 0.8134, 0.3996], ["Sr", 0.0321, 0.3393, 0.2585], ["O", 0.8793, 0.2188, 0.4326], ["N", 0.9623, 0.6384, 0.0895], ["Sr", 0.728, 0.1285, 0.5412], ["N", 0.3404, 0.8096, 0.1148], ["Si", 0.0442, 0.1656, 0.7775], ["O", 0.7548, 0.2381, 0.2572], ["Si", 0.3055, 0.2283, 0.1373], ["Si", 0.6115, 0.1692, 0.8347], ["Sr", 0.8286, 0.8612, 0.4324], ["Si", 0.5151, 0.5864, 0.1658], ["N", 0.5403, 0.6875, 0.0675], ["O", 0.225, 0.4684, 0.7906], ["O", 0.463, 0.6358, 0.2793], ["O", 0.6316, 0.4704, 0.482], ["Si", 0.5996, 0.4104, 0.8212], ["Sr", 0.43, 0.4709, 0.5304], ["O", 0.4048, 0.2931, 0.5976], ["Sr", 0.0125, 0.6806, 0.892], ["Sr", 0.5287, 0.9265, 0.8154], ["Sr", 0.343, 0.2248, 0.391]]}, "structure_after_r2scan": {"lattice_angstrom": [[12.171, -0.091, -0.173], [-0.091, 12.561, 0.153], [-0.173, 0.153, 12.418]], "sites_fractional": [["Si", 0.5161, 0.2249, 0.6157], ["Sr", 0.1344, 0.7822, 0.1231], ["N", 0.6914, 0.9347, 0.574], ["O", 0.5254, 0.1488, 0.5096], ["O", 0.4261, 0.5105, 0.0962], ["Si", 0.2865, 0.8479, 0.8708], ["Si", 0.638, 0.8091, 0.5817], ["N", 0.2176, 0.1194, 0.5132], ["O", 0.181, 0.7405, 0.3479], ["O", 0.9772, 0.4737, 0.9387], ["N", 0.9919, 0.1962, 0.8984], ["Sr", 0.0847, 0.839, 0.6829], ["Sr", 0.2033, 0.3055, 0.6272], ["O", 0.3313, 0.9721, 0.8974], ["O", 0.3118, 0.324, 0.0436], ["N", 0.7991, 0.4615, 0.6434], ["Sr", 0.8331, 0.9424, 0.7611], ["Sr", 0.5061, 0.9733, 0.4459], ["O", 0.0967, 0.4789, 0.6127], ["Si", 0.2424, 0.9933, 0.4684], ["O", 0.6368, 0.2927, 0.6018], ["O", 0.786, 0.0519, 0.3542], ["Si", 0.1818, 0.5468, 0.6923], ["Sr", 0.6068, 0.1141, 0.2249], ["Sr", 0.8653, 0.2148, 0.0585], ["Sr", 0.3879, 0.54, 0.8994], ["O", 0.8903, 0.4202, 0.1281], ["O", 0.2952, 0.9924, 0.347], ["O", 0.5322, 0.7829, 0.4923], ["O", 0.7291, 0.7177, 0.553], ["O", 0.3414, 0.9342, 0.5441], ["Sr", 0.3747, 0.7995, 0.3077], ["Sr", 0.3825, 0.7562, 0.6295], ["O", 0.6834, 0.4834, 0.895], ["N", 0.3878, 0.7546, 0.8966], ["N", 0.0009, 0.2402, 0.6657], ["Sr", 0.1341, 0.3502, 0.9374], ["Si", 0.8485, 0.1641, 0.3124], ["Sr", 0.0224, 0.0969, 0.5296], ["Sr", 0.7496, 0.5744, 0.0495], ["O", 0.188, 0.1874, 0.7928], ["N", 0.8852, 0.7555, 0.7659], ["N", 0.6968, 0.059, 0.8505], ["Sr", 0.5347, 0.3481, 0.0832], ["Si", 0.424, 0.7511, 0.0298], ["O", 0.1629, 0.8249, 0.9155], ["O", 0.1152, 0.6501, 0.726], ["Si", 0.6516, 0.0458, 0.9811], ["Sr", 0.3005, 0.0526, 0.6927], ["Sr", 0.2858, 0.4555, 0.2101], ["Sr", 0.1426, 0.0655, 0.2343], ["O", 0.7405, 0.0441, 0.083], ["Si", 0.6691, 0.4282, 0.607], ["N", 0.9568, 0.1467, 0.2349], ["N", 0.6336, 0.5137, 0.1963], ["Sr", 0.7039, 0.6342, 0.7521], ["Sr", 0.9365, 0.3761, 0.5383], ["Si", 0.9857, 0.5006, 0.0709], ["O", 0.2586, 0.1244, 0.0718], ["Sr", 0.3743, 0.2115, 0.896], ["O", 0.2158, 0.2573, 0.2274], ["O", 0.0368, 0.0334, 0.7425], ["O", 0.1058, 0.4517, 0.1144], ["Sr", 0.8707, 0.3538, 0.8068], ["Sr", 0.9186, 0.6299, 0.6178], ["N", 0.5659, 0.1566, 0.9732], ["N", 0.4332, 0.2116, 0.2007], ["O", 0.9659, 0.4843, 0.374], ["O", 0.5264, 0.9409, 0.2574], ["N", 0.5107, 0.1565, 0.7381], ["O", 1.0, 0.8452, 0.3045], ["N", 0.5739, 0.4675, 0.6999], ["O", 0.5792, 0.7785, 0.6981], ["O", 0.0119, 0.7296, 0.4797], ["Sr", 0.4064, 0.9975, 0.0941], ["Sr", 0.7584, 0.4111, 0.3129], ["N", 0.1217, 0.9185, 0.4797], ["Sr", 0.8954, 0.9564, 0.1825], ["Sr", 0.6401, 0.8367, 0.1587], ["Sr", 0.6314, 0.6424, 0.3876], ["O", 0.274, 0.4209, 0.4073], ["O", 0.2743, 0.8607, 0.7388], ["Sr", 0.926, 0.6554, 0.2822], ["Sr", 0.1277, 0.0271, 0.9461], ["O", 0.5783, 0.9355, 0.9971], ["O", 0.286, 0.5837, 0.6151], ["O", 0.4892, 0.3796, 0.8869], ["O", 0.7631, 0.76, 0.2907], ["O", 0.6726, 0.2903, 0.8246], ["O", 0.0616, 0.9516, 0.1019], ["Sr", 0.1495, 0.5623, 0.4431], ["Si", 0.0858, 0.8131, 0.4038], ["Sr", 0.0373, 0.3383, 0.2652], ["O", 0.8762, 0.2298, 0.4247], ["N", 0.9682, 0.6324, 0.0913], ["Sr", 0.7272, 0.1279, 0.5391], ["N", 0.3422, 0.8081, 0.1136], ["Si", 0.0434, 0.1674, 0.7753], ["O", 0.7541, 0.2373, 0.2452], ["Si", 0.3097, 0.2281, 0.1385], ["Si", 0.6122, 0.1692, 0.8381], ["Sr", 0.8286, 0.8616, 0.4368], ["Si", 0.5187, 0.5845, 0.1626], ["N", 0.5414, 0.6867, 0.0657], ["O", 0.2261, 0.4693, 0.7919], ["O", 0.461, 0.6291, 0.273], ["O", 0.6302, 0.468, 0.4829], ["Si", 0.601, 0.4076, 0.822], ["Sr", 0.4293, 0.4737, 0.5321], ["O", 0.4055, 0.2942, 0.5933], ["Sr", 0.0163, 0.6749, 0.8926], ["Sr", 0.5276, 0.9249, 0.8096], ["Sr", 0.3477, 0.2283, 0.3945]]}, "run_times": ["r²SCAN and HSE06 on the channel's crystal in our DFT code (4 atoms): 11 s on 16 vCPUs (Intel Xeon).", "melt, quench and vibrations of the glass with PET-MAD, 6 runs (113 atoms): 2,794 to 3,001 s each on 4 vCPUs (AMD EPYC).", "r²SCAN relaxation of the glass in our DFT code, 6 runs (113 atoms): 117 to 831 s each on 16 vCPUs (AMD EPYC, Intel Xeon).", "levels of the glass in our DFT code, once with HSE06 and twice with dielectric-dependent PBE0, 6 runs (113 atoms): 263 to 908 s each on 16 vCPUs (AMD EPYC, Intel Xeon).", "melt and quench of the insulator on the channel with PET-MAD, 10 runs (289 atoms): 838 to 3,584 s each on 16 vCPUs (AMD EPYC, Intel Xeon).", "r²SCAN relaxation of the stack in our DFT code, 10 runs (379 atoms): 391 to 1,205 s each on 16 vCPUs (AMD EPYC, Intel Xeon)."]}